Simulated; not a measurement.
{"material": "amorphous Hf₀.₇Sr₀.₃O₁.₇ on SiGe", "family": "amorphous insulators on silicon, germanium and other cubic channels", "design": {"channel": "SiGe", "host": "Hf", "guest": "Sr", "share": 0.3, "nitrogen": 0}, "what": "one cell of amorphous Hf₀.₇Sr₀.₃O₁.₇", "formula": "Hf26Sr11O63", "method": "Quenched from the melt with the learned potential PET-MAD, which also gave the vibrations, and relaxed with its cell in r²SCAN (our DFT code). The gap with vibrations is from one snapshot, so its difference from the gap at rest is noisy. A gap is at Γ. It passes over one filled level for every 20 anions, and up to as many empty ones that are spread over fewer than ten atoms. The optical permittivity is from r²SCAN in VASP.", "check_against_measurements": {"summary": "This method failed its check, against internal photoemission from one group on 12 channels and photoemission from seven groups on silicon. Between channels, a change in the insulator's conduction edge over the channel's valence edge was 0.68 eV off (root mean square), where 0.5 was allowed and predicting no change gives 0.70. A change of insulator was 0.69 eV off for electrons, against 0.64, and 0.87 for holes, against 0.92. Without silica, both were about twice as far off as predicting no change. Against internal photoemission, the conduction edges of insulators other than silica lay 0.5 eV too low on silicon, on average, and 0.5 eV too high on germanium. Barriers for holes were 0.7 eV too high on average, and Al₂O₃'s and HfO₂'s on silicon 0.9 to 2.3 eV too high. Nine of the alloy channels weren't compared, SiGe among them. The channel's gap, which the barrier for electrons subtracts, is unchecked, as are the density, the permittivity and the bonds.", "properties": {}}, "caveats": ["By our own rule, a cell is partly crystallised if its cations' strongest Bragg peak is over half a perfect crystal's. Glassy ones have 0.15 to 0.4 of it, and some lie between.", "The hybrid's gaps of these glasses can miss those of real films by about 2 eV either way. Silica's is 9.9 eV against a measured 8.9 (Afanas'ev and Stesmans, 2000)."], "quench_ps": 13.8, "partly_crystallised": false, "density_g_cm3": 7.595, "optical_permittivity_zz": 3.725, "gap_ev": {"r2scan": 4.305, "hse06": 5.319, "dielectric_dependent_pbe0": 6.236, "dielectric_dependent_pbe0_with_vibrations": 5.969}, "cations": {"Hf": {"anions_around": 6.154, "median_bond_angstrom": 2.095}, "Sr": {"anions_around": 7.0, "median_bond_angstrom": 2.581}}, "largest_force_left_ev_angstrom": 0.035, "structure_from_learned_potential": {"lattice_angstrom": [[11.428, 0.0, 0.0], [0.0, 11.428, 0.0], [0.0, 0.0, 11.428]], "sites_fractional": [["O", 0.7607, 0.1262, 0.5095], ["Hf", 0.0798, 0.2342, 0.5682], ["Hf", 0.6836, 0.4091, 0.9215], ["O", 0.5141, 0.6272, 0.5948], ["Hf", 0.0911, 0.7726, 0.5917], ["O", 0.7022, 0.1692, 0.2841], ["O", 0.7778, 0.4751, 0.7893], ["Hf", 0.5533, 0.901, 0.658], ["O", 0.2315, 0.6605, 0.5225], ["Sr", 0.5966, 0.2279, 0.6187], ["Hf", 0.7387, 0.0074, 0.3829], ["O", 0.9352, 0.1961, 0.6615], ["O", 0.2981, 0.4258, 0.0005], ["O", 0.5672, 0.5573, 0.8345], ["O", 0.5208, 0.5636, 0.1729], ["Hf", 0.2098, 0.3017, 0.3051], ["O", 0.8451, 0.9103, 0.4759], ["O", 0.5483, 0.3552, 0.269], ["Hf", 0.1596, 0.5287, 0.0839], ["O", 0.126, 0.3605, 0.1567], ["O", 0.5182, 0.383, 0.9882], ["Hf", 0.5372, 0.7584, 0.9049], ["O", 0.2573, 0.9482, 0.3527], ["O", 0.7403, 0.0252, 0.0698], ["O", 0.2398, 0.1655, 0.956], ["O", 0.0267, 0.3649, 0.4541], ["O", 0.4987, 0.0545, 0.6963], ["O", 0.2127, 0.7026, 0.1318], ["O", 0.2643, 0.4205, 0.4236], ["Hf", 0.4, 0.4881, 0.87], ["Sr", 0.9908, 0.5065, 0.7949], ["Sr", 0.3217, 0.0519, 0.5439], ["O", 0.1895, 0.1801, 0.4269], ["O", 0.499, 0.9264, 0.9531], ["O", 0.3092, 0.5133, 0.205], ["O", 0.5913, 0.7066, 0.3402], ["Sr", 0.4787, 0.1554, 0.8994], ["O", 0.6299, 0.7692, 0.0587], ["Hf", 0.5875, 0.9471, 0.1045], ["O", 0.6197, 0.9123, 0.4945], ["O", 0.0352, 0.0628, 0.5059], ["O", 0.479, 0.1609, 0.4427], ["O", 0.7994, 0.7747, 0.2323], ["Sr", 0.483, 0.5162, 0.4112], ["Hf", 0.491, 0.8409, 0.3724], ["O", 0.1383, 0.1371, 0.211], ["Sr", 0.2978, 0.0128, 0.1402], ["Hf", 0.859, 0.4464, 0.1463], ["Hf", 0.1031, 0.2208, 0.0482], ["O", 0.9118, 0.775, 0.8968], ["Hf", 0.1767, 0.7615, 0.3108], ["Sr", 0.8487, 0.1698, 0.8584], ["O", 0.7876, 0.9873, 0.7405], ["Hf", 0.3592, 0.703, 0.6373], ["O", 0.4346, 0.8051, 0.7654], ["O", 0.418, 0.8527, 0.5406], ["Hf", 0.4331, 0.4058, 0.1405], ["Sr", 0.9142, 0.8706, 0.0898], ["O", 0.3541, 0.2576, 0.2199], ["O", 0.2181, 0.8173, 0.6933], ["O", 0.6601, 0.4333, 0.5546], ["O", 0.987, 0.5448, 0.1049], ["Hf", 0.0899, 0.0178, 0.3394], ["Hf", 0.8884, 0.0294, 0.5989], ["O", 0.4012, 0.6641, 0.9775], ["O", 0.0595, 0.3109, 0.9008], ["Hf", 0.8314, 0.8112, 0.7568], ["O", 0.7325, 0.5342, 0.0547], ["Hf", 0.209, 0.282, 0.8018], ["Hf", 0.6661, 0.5609, 0.6717], ["O", 0.1364, 0.5776, 0.9233], ["Hf", 0.1274, 0.5128, 0.4877], ["Hf", 0.3902, 0.6801, 0.1607], ["Hf", 0.687, 0.6524, 0.1905], ["O", 0.3145, 0.5868, 0.7583], ["O", 0.5872, 0.9726, 0.2877], ["O", 0.0209, 0.6126, 0.6006], ["O", 0.4386, 0.8515, 0.1826], ["Hf", 0.8337, 0.1564, 0.1587], ["O", 0.0843, 0.6108, 0.3486], ["O", 0.1319, 0.381, 0.6692], ["Sr", 0.807, 0.3366, 0.42], ["O", 0.7846, 0.5264, 0.2856], ["O", 0.8982, 0.0399, 0.2779], ["O", 0.7887, 0.6786, 0.6363], ["O", 0.9728, 0.8756, 0.6692], ["Hf", 0.5241, 0.1836, 0.2821], ["O", 0.352, 0.7173, 0.3346], ["O", 0.0941, 0.8867, 0.2097], ["O", 0.3767, 0.3333, 0.7872], ["O", 0.069, 0.837, 0.4325], ["Sr", 0.2195, 0.754, 0.8923], ["O", 0.6553, 0.2606, 0.8291], ["O", 0.9633, 0.1163, 0.038], ["Sr", 0.8645, 0.7038, 0.4208], ["O", 0.6531, 0.7992, 0.7784], ["O", 0.4948, 0.1017, 0.1185], ["O", 0.7958, 0.311, 0.0287], ["O", 0.9016, 0.2994, 0.2342], ["O", 0.1976, 0.1595, 0.6849]]}, "structure_after_r2scan": {"lattice_angstrom": [[11.821, 0.282, 0.074], [0.282, 10.661, -0.194], [0.074, -0.194, 11.484]], "sites_fractional": [["O", 0.7266, 0.1192, 0.4655], ["Hf", 0.0531, 0.2567, 0.5563], ["Hf", 0.6767, 0.4046, 0.9173], ["O", 0.4913, 0.6039, 0.6179], ["Hf", 0.0937, 0.8319, 0.6075], ["O", 0.7149, 0.0839, 0.2365], ["O", 0.7676, 0.4739, 0.7876], ["Hf", 0.562, 0.8985, 0.6541], ["O", 0.2225, 0.6893, 0.5425], ["Sr", 0.6077, 0.2191, 0.6302], ["Hf", 0.7337, 0.9434, 0.3599], ["O", 0.9145, 0.2092, 0.6551], ["O", 0.3009, 0.4901, 0.0242], ["O", 0.5634, 0.5582, 0.8444], ["O", 0.5349, 0.5178, 0.1633], ["Hf", 0.2378, 0.3078, 0.2979], ["O", 0.8595, 0.8906, 0.4643], ["O", 0.5933, 0.3182, 0.2904], ["Hf", 0.1313, 0.5428, 0.0647], ["O", 0.1385, 0.3756, 0.1673], ["O", 0.5102, 0.3697, 0.9794], ["Hf", 0.5479, 0.7615, 0.9118], ["O", 0.3313, 0.9139, 0.3577], ["O", 0.7701, 0.0126, 0.0198], ["O", 0.2369, 0.1755, 0.9302], ["O", 0.9859, 0.4167, 0.482], ["O", 0.4887, 0.0572, 0.6959], ["O", 0.2099, 0.6603, 0.1773], ["O", 0.2299, 0.4248, 0.4393], ["Hf", 0.401, 0.5031, 0.8851], ["Sr", 0.9703, 0.5469, 0.8059], ["Sr", 0.3167, 0.0558, 0.5476], ["O", 0.1693, 0.1852, 0.4195], ["O", 0.5013, 0.9396, 0.981], ["O", 0.3573, 0.4301, 0.2377], ["O", 0.5947, 0.6617, 0.363], ["Sr", 0.4665, 0.1539, 0.8906], ["O", 0.6614, 0.7824, 0.0444], ["Hf", 0.6256, 0.9733, 0.1], ["O", 0.6181, 0.8919, 0.4788], ["O", 0.9674, 0.131, 0.4479], ["O", 0.4707, 0.1921, 0.4799], ["O", 0.7624, 0.7979, 0.2463], ["Sr", 0.4824, 0.4828, 0.4306], ["Hf", 0.4821, 0.8122, 0.3762], ["O", 0.1712, 0.1404, 0.1938], ["Sr", 0.3431, 0.9904, 0.1684], ["Hf", 0.8474, 0.4432, 0.1349], ["Hf", 0.1182, 0.2287, 0.0456], ["O", 0.8766, 0.7559, 0.8473], ["Hf", 0.2042, 0.7647, 0.3427], ["Sr", 0.8382, 0.1306, 0.849], ["O", 0.736, 0.9817, 0.6794], ["Hf", 0.3542, 0.7148, 0.6575], ["O", 0.4423, 0.8178, 0.7788], ["O", 0.4268, 0.844, 0.5526], ["Hf", 0.4885, 0.3343, 0.1527], ["Sr", 0.8924, 0.7854, 0.0516], ["O", 0.3874, 0.1996, 0.2599], ["O", 0.217, 0.8616, 0.712], ["O", 0.6551, 0.4217, 0.5581], ["O", 0.9644, 0.5628, 0.1122], ["Hf", 0.082, 0.0409, 0.3196], ["Hf", 0.8624, 0.0543, 0.5642], ["O", 0.4135, 0.6808, 0.9881], ["O", 0.0942, 0.3819, 0.9309], ["Hf", 0.8274, 0.8039, 0.6998], ["O", 0.7274, 0.5413, 0.0472], ["Hf", 0.1988, 0.3046, 0.7918], ["Hf", 0.6576, 0.5608, 0.6733], ["O", 0.0924, 0.6683, 0.9499], ["Hf", 0.1125, 0.5378, 0.518], ["Hf", 0.3803, 0.6133, 0.1644], ["Hf", 0.6487, 0.6536, 0.1928], ["O", 0.2989, 0.6097, 0.7868], ["O", 0.553, 0.962, 0.279], ["O", 0.003, 0.6793, 0.6278], ["O", 0.4844, 0.7624, 0.1905], ["Hf", 0.8538, 0.1338, 0.1357], ["O", 0.0728, 0.6533, 0.3858], ["O", 0.1128, 0.4177, 0.6728], ["Sr", 0.7964, 0.3349, 0.41], ["O", 0.7707, 0.5226, 0.2723], ["O", 0.9399, 0.0127, 0.2298], ["O", 0.7747, 0.6599, 0.5982], ["O", 0.9575, 0.9367, 0.6746], ["Hf", 0.5416, 0.1519, 0.3335], ["O", 0.3605, 0.6671, 0.3447], ["O", 0.1528, 0.8925, 0.2267], ["O", 0.3574, 0.3461, 0.7893], ["O", 0.1207, 0.9147, 0.4561], ["Sr", 0.2394, 0.7996, 0.9088], ["O", 0.6556, 0.2432, 0.83], ["O", 0.9839, 0.1351, 0.0107], ["Sr", 0.8669, 0.6631, 0.4069], ["O", 0.6554, 0.7752, 0.7626], ["O", 0.5352, 0.1465, 0.1049], ["O", 0.7913, 0.3005, 0.0188], ["O", 0.8957, 0.2886, 0.2241], ["O", 0.1678, 0.176, 0.6705]]}, "run_times": ["r²SCAN and HSE06 on the channel's crystal in our DFT code (8 atoms): 40 s on 16 vCPUs (AMD EPYC).", "melt, quench and vibrations of the glass with PET-MAD, 6 runs (100 atoms): 2,120 to 2,501 s each on 4 vCPUs (AMD EPYC).", "r²SCAN relaxation of the glass in our DFT code, 6 runs (100 atoms): 233 to 700 s each on 16 vCPUs (AMD EPYC, Intel Xeon).", "levels of the glass in our DFT code, once with HSE06 and twice with dielectric-dependent PBE0, 6 runs (100 atoms): 541 to 2,048 s each on 16 vCPUs (AMD EPYC, Intel Xeon).", "melt and quench of the insulator on the channel with PET-MAD, 10 runs (220 atoms): 508 to 1,295 s each on 16 vCPUs (AMD EPYC, Intel Xeon).", "r²SCAN relaxation of the stack in our DFT code, 10 runs (220 atoms): 274 to 540 s each on 16 vCPUs (AMD EPYC, Intel Xeon)."]}